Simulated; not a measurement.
{"material": "amorphous Nb₃₈Ti₂₈W₁₈Zr₁₆ oxide", "family": "optical oxide films and glasses", "design": {"base": "Nb", "second": "Ti", "second_percent": 28, "third": "Zr", "third_percent": 16, "fourth": "W", "fourth_percent": 18}, "nominal_atomic_percent": {"Nb": 11.28, "O": 70.33, "Ti": 8.31, "W": 5.34, "Zr": 4.75}, "method": "The learned potential PET-MAD-S 1.6 cooled 6 melts of about 100 atoms (starting temperature 3400 to 4000 K) at 76 to 88 K/ps, with its pressure corrected to DFT's, to 45% of their starting temperature, and then to 300 K in a few ps. r²SCAN+rVV10 then relaxed each glass's atoms and volume at 0 K. Springs kept the hot anions from pairing. So fast a quench leaves more disorder than a real glass has, and the composition may really crystallise or unmix. VASP then calculated the cells in r²SCAN+rVV10 at one k-point, without spin. A cell counts as relaxed if no force is over 0.15 eV/Å. A learned potential proposes how the ions follow a strain or a field, and directions in which it slides are pinned. That can leave one cell's modulus a fifth too high. The moduli are Voigt's averages, an upper bound. Neighbours are counted within 1.32 times the cation's usual distance to its three nearest anions, and their means are over the cations. The mean bond length averages each kind of bond's median. The formation energy is from the elements' crystals and molecules, whose runs had their own cutoff and k-meshes, with no correction. The electrons' responses are plain r²SCAN's. The spectrum is of independent electrons on a finer mesh, with the empty bands raised by HSE06's shift. Tauc's line is fitted where α is 30,000 to 200,000 per cm, and no gap is given where it ends well below the cells' lowest transitions. The index is at 633 nm, from ε∞ in a finite field, with that spectrum's dispersion.", "check_against_measurements": {"summary": "Against measurements on dense films and bulk glasses of oxides and oxynitrides, this method's mean error, and its root-mean-square error in a change, were: density 1% low and 5% (45 cases); Young's modulus 18% low and 21% (29 cases); index 1% high and 3% (34 cases); dielectric constant κ 3% low and 37% (76 cases); Tauc gap 13% low and 23% (31 cases, and 1 with no value). Over amorphous materials of all sorts, they were 1% high and 2% for 50 bond lengths, and 1% high and 13% for 53 coordination numbers. No formation energy or thermal conductivity was compared.", "properties": {"density": {"bar": "met", "least_change_taken_as_resolved": "12%"}, "Young's modulus": {"bar": "missed, with an error in a change of 21% (23% among films), against a bar of 11% and 64% for predicting no change", "least_change_taken_as_resolved": "26%"}, "refractive index": {"bar": "missed, with an error in a change of 4.1% among films, against a bar of 3.5% and 19% for predicting no change", "least_change_taken_as_resolved": "7%"}, "dielectric constant κ": {"bar": "missed, with an error in a change of 37% (45% among films), against a bar of 15% and 90% for predicting no change", "least_change_taken_as_resolved": "57%"}, "Tauc gap": {"bar": "missed, with an error in a change of 23%, against a bar of 9% and 39% for predicting no change", "least_change_taken_as_resolved": "26%"}, "mean bond length": {"bar": "missed, with an error in a change of 2.7% among films, against a bar of 2% and 22% for predicting no change", "least_change_taken_as_resolved": "4%"}, "mean coordination number": {"bar": "missed, with an error in a change of 13% (15% among films), against a bar of 10% and 69% for predicting no change", "least_change_taken_as_resolved": "17%"}}}, "density_g_per_cm3": {"mean": 4.672, "standard_error": 0.109, "cells": 6}, "youngs_modulus_gpa": {"mean": 74.993, "standard_error": 4.643, "cells": 6}, "refractive_index": {"mean": 2.188, "standard_error": 0.009, "cells": 4}, "static_dielectric_constant": {"mean": 22.977, "standard_error": 1.265, "cells": 4}, "tauc_gap_ev": {"mean": 4.024, "standard_error": 0.036, "cells": 4}, "mean_coordination": {"mean": 5.567, "standard_error": 0.074, "cells": 6}, "mean_bond_length_angstrom": {"mean": 1.958, "standard_error": 0.009, "cells": 6}, "formation_energy_ev_per_atom": {"mean": -2.926, "standard_error": 0.006, "cells": 6}, "reuss_lower_bound_on_youngs_modulus_gpa": 68.778, "neighbours": {"Nb": {"O": {"number": 5.632, "median_distance_angstrom": 1.95}}, "O": {"Nb": {"number": 0.908, "median_distance_angstrom": 1.95}, "Ti": {"number": 0.626, "median_distance_angstrom": 1.921}, "W": {"number": 0.398, "median_distance_angstrom": 1.864}, "Zr": {"number": 0.417, "median_distance_angstrom": 2.123}}, "Ti": {"O": {"number": 5.28, "median_distance_angstrom": 1.921}}, "W": {"O": {"number": 5.25, "median_distance_angstrom": 1.864}}, "Zr": {"O": {"number": 6.286, "median_distance_angstrom": 2.123}}}, "spectrum": {"note": "Near and below the gap it includes the defect states that so fast a quench leaves.", "photon_energy_ev": [3.0, 3.5, 4.0, 4.5, 5.0, 5.5, 6.0, 6.5, 7.0], "epsilon_2": [0.0, 0.0, 0.035, 0.776, 2.814, 4.762, 6.018, 6.003, 5.522]}, "notes_on_the_results": {"remarks": ["HSE06's highest filled and lowest empty levels at Γ, which may be a defect's, lie 3.94, 4.22, 4.02, 3.90 eV apart in the cells. It puts the six levels on each side of the gap 1.08 eV further apart, on average, than r²SCAN does.", "Tauc's line is fitted to the cells' mean r²SCAN spectrum of independent electrons, raised by that much, where α is 30,000 to 200,000 cm⁻¹. α first reaches 10,000 cm⁻¹ at 4.20 eV and 100,000 cm⁻¹ at 4.65 eV.", "The cells' own indices are 2.163, 2.207, 2.196, 2.185, and those cells' mean density is 4.809 g/cm³."]}, "run_times": ["melt and quench on the learned potential PET-MAD-S 1.6 (with VASP's single points, to correct its pressure), 6 runs (98 to 101 atoms): 3,977 to 8,525 s each on 4 vCPUs (AMD EPYC, Intel Xeon).", "r²SCAN+rVV10 relaxation in VASP, 6 runs (98 to 101 atoms): 600 to 4,103 s each on 16 vCPUs (AMD EPYC, Intel Xeon).", "r²SCAN response to a field in VASP, 4 runs (98 to 101 atoms): 1,848 to 11,251 s each on 16 vCPUs (AMD EPYC, Intel Xeon).", "r²SCAN+rVV10 force constants in VASP, 4 runs (98 to 101 atoms): 913 to 1,241 s each on 16 vCPUs (AMD EPYC).", "r²SCAN+rVV10 elastic constants in VASP, 6 runs (98 to 101 atoms): 1,010 to 2,121 s each on 16 vCPUs (AMD EPYC, Intel Xeon).", "HSE06 levels in VASP, 4 runs (98 to 101 atoms): 352 to 788 s each on 16 vCPUs (AMD EPYC, Intel Xeon).", "r²SCAN optical spectrum in VASP, 4 runs (98 to 101 atoms): 720 to 1,583 s each on 16 vCPUs (AMD EPYC, Intel Xeon)."]}